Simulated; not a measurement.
{"kind": "a ferroelectric domain wall in a random alloy", "material": "Al₀.₉₅₄Sc₀.₀₄₆N", "phase": "wurtzite (P6₃mc), whose non-polar parent has flat hexagonal layers. That phase is assumed, and needn't be the stable one, nor switch in practice", "condition": "on its own relaxed lattice", "wall": "180° wall on (21-30), an IDB* with a kink every 2½ cells, whose step moves those kinks", "method": "Plane-wave PAW DFT at 0 K, with no applied field and no zero-point energy, in the DFT code, whose builds are named with the runs below. The main method is r²SCAN+rVV10, on whose forces the structures were relaxed. The periodic cell has 216 sites and two walls, and is 28 Å long. It holds one random arrangement (number 3), with the guests spread evenly over the planes, and its lattice is the single domain's, relaxed in the host's shape. The wall's energy is the mean of four walls, from two cells in which the domains have changed places, so that the alloy's local preference for either domain cancels. One wall was then put at four places, 1.0 Å apart, which climbing elastic bands join. The learned potential PET-MAD proposed starts and steps. It relaxed 6 shaken copies of each single domain, 11 of each place of the wall and several starting paths for each band, and DFT tried the lowest. A copy of a single domain in which a row had reversed wasn't counted, though in a rich alloy one can be lower. The values in r²SCAN, PBEsol, LDA and HSE06 are single points on the main method's structures, stretched as each one's lattice of the pure host is, which tend to agree better than separate relaxations would. In a rich alloy the pure host's stretch leaves the other methods under stress. The DFT code's energies are on a shifted 2×2×1 k-mesh, at a cutoff of 540 eV (510 in HSE06). Its search for lower electronic states was on for each of those points, which were closed shells, without spin. Each step reverses only two columns, so its barrier goes by the few cations in those, and no mean is given.", "numerical_checks": "One arrangement in a small cell is only a sample. Along one series of AlScN the wall's energy strayed from a smooth trend by up to about 20%. Barriers hold only for the cell that is named, since in AlN eight lone defects' effects on one changed by 100% of their mean size, on average, in a cell of twice the area.", "series": ["The 180° wall on (21-30), an IDB* with a kink every 2½ cells, whose step moves those kinks, in AlN alloyed with Sc, in arrangement 3, changing the share of its Al that is replaced", "The 180° wall on (21-30), an IDB* with a kink every 2½ cells, whose step moves those kinks, in AlN with about 4% of its Al replaced, in arrangement 3, changing the guests"], "lab_check": "No measured barrier or binding energy was found, nor any directly measured wall energy, so those are unchecked. The main method met five of six marks on walls' structure and gap, which were set beforehand. At GaN's (10-10) wall one domain's Ga layers lie 7.5 pm along c from the other's N layers, against a measured 8 ± 1 (7% less), and the wall expands by 4.7 pm, against 0 ± 4, which is the miss (1.7% of the planes' spacing; Labat et al., doi:10.1021/acsnano.5b03857). That plane is lower than (11-20), as is seen. The gap there is unchanged within 0.4%, where luminescence suggests a fall of 0.55% (arXiv:1607.04036). That met its mark only barely, so small changes of a gap shouldn't be trusted. In GaN with 31% Sc, the steps between facing columns are 2% larger for the metals, and 15% smaller for N, than those imaged in a film that its authors modelled at that share (arXiv:2312.08645).", "wall_energy_mJ_per_m2": {"r²SCAN+rVV10": 261, "r²SCAN": 248, "PBEsol": 256, "LDA": 269, "HSE06": 251}, "agreement": "The methods agree on the sign of the wall's energy, and span 8% of the largest value.", "frame": "The wall lies in the xy plane, with the domain A above it and B below, and a step moves it upwards, so that B grows. From the non-polar parent, A's cations are shifted against its anions towards +x, and B's towards −x, and at a 90° wall both towards +z as well. A row is a line of atoms along x.", "steps": [{"band": 1, "cations_in_the_rows_that_reverse": {"Al": 4}, "barrier_upwards_and_downwards_eV": {"r²SCAN+rVV10": [0.98, 1.023], "r²SCAN": [0.982, 1.026], "PBEsol": [0.902, 0.933], "LDA": [0.938, 0.97], "HSE06": [0.969, 1.009]}}, {"band": 2, "cations_in_the_rows_that_reverse": {"Al": 4}, "barrier_upwards_and_downwards_eV": {"r²SCAN+rVV10": [1.074, 1.018], "r²SCAN": [1.073, 1.024], "PBEsol": [0.983, 0.919], "LDA": [1.022, 0.951], "HSE06": [1.06, 1.005]}}, {"band": 3, "cations_in_the_rows_that_reverse": {"Al": 4}, "barrier_upwards_and_downwards_eV": {"r²SCAN+rVV10": [1.005, 1.006], "r²SCAN": [1.007, 1.007], "PBEsol": [0.921, 0.921], "LDA": [0.958, 0.959], "HSE06": [0.989, 0.989]}}], "in_r²SCAN+rVV10": {"lattice_Å": {"a": 3.124, "c": 4.984}, "shift_between_the_domains_as_a_share_of_the_pure_host's": 0.993, "wall's_area_in_the_cell_Å2": 82.4, "pure_host's_wall_energy_mJ_per_m2": 292, "bonds_and_charges": {"about": "An ion's neighbours are the counter-ions within 1.27 times the mean of its three shortest bonds.", "in_a_single_domain": {"Al": {"ions_by_number_of_neighbours": {"4": 103}, "shortest_mean_longest_bond_Å": [1.858, 1.892, 1.951], "least_and_most_Bader_charge": [2.5, 2.5]}, "N": {"least_and_most_Bader_charge": [-2.5, -2.34]}, "Sc": {"ions_by_number_of_neighbours": {"4": 5}, "shortest_mean_longest_bond_Å": [2.027, 2.05, 2.079], "least_and_most_Bader_charge": [1.88, 1.89]}}, "within_2.9_Å_of_the_walls": {"Al": {"ions_by_number_of_neighbours": {"4": 46}, "shortest_mean_longest_bond_Å": [1.831, 1.886, 2.004], "least_and_most_Bader_charge": [2.5, 2.51]}, "N": {"least_and_most_Bader_charge": [-2.51, -2.34]}, "Sc": {"ions_by_number_of_neighbours": {"4": 2}, "shortest_mean_longest_bond_Å": [2.021, 2.056, 2.127], "least_and_most_Bader_charge": [1.88, 1.89]}}}}, "gap_on_the_k-mesh,_which_misses_Γ,_in_a_single_domain_and_with_the_walls_eV": {"r²SCAN+rVV10": [5.25, 4.93], "HSE06": [6.17, 5.86]}, "structure_in_r²SCAN+rVV10": {"about": "The atoms within 2.9 Å of the plane where the domains were joined, in Å.", "cell": [[9.968, 0.0, 0.0], [0.0, 8.266, 0.0], [0.007, 2.948, 27.687]], "atoms": ["Al -0.434 2.362 -2.740", "Al 4.590 2.396 -2.792", "N 7.625 2.366 -2.750", "Al 2.068 4.165 -2.436", "N 0.168 4.130 -2.409", "Al 7.056 4.139 -2.403", "N 5.168 4.144 -2.399", "Al -0.439 7.682 -1.712", "N 2.714 7.492 -1.761", "Al 4.582 7.621 -1.733", "N 7.625 7.673 -1.724", "Sc 2.225 1.171 -1.433", "N 0.099 1.178 -1.392", "Al 7.042 1.168 -1.423", "N 5.052 1.168 -1.415", "Al -0.417 4.744 -0.726", "N 2.642 4.698 -0.724", "Al 4.563 4.738 -0.723", "N 7.635 4.738 -0.728", "Al 2.072 6.432 -0.383", "N 0.153 6.486 -0.383", "Al 7.060 6.473 -0.384", "N 5.150 6.472 -0.372", "Al 0.243 1.789 0.389", "N 2.146 1.814 0.481", "Al 5.218 1.783 0.383", "N 7.128 1.771 0.359", "Al 2.745 3.525 0.740", "N -0.335 3.526 0.714", "Al 7.718 3.512 0.703", "N 4.663 3.524 0.719", "Al 0.247 7.099 1.403", "N 2.176 7.098 1.397", "Al 5.233 7.093 1.408", "N 7.154 7.096 1.396", "Al 2.753 0.593 1.722", "N -0.352 0.585 1.706", "Al 7.733 0.582 1.691", "N 4.650 0.586 1.723", "Al 0.262 4.141 2.383", "N 2.154 4.159 2.385", "Al 5.248 4.136 2.390", "N 7.138 4.140 2.378", "Al 2.753 5.891 2.720", "N -0.345 5.900 2.721", "Al 7.736 5.903 2.716", "N 4.655 5.901 2.742"]}, "run_times": ["r²SCAN+rVV10 relaxation of the unit cell, with starts or steps proposed by the learned potential PET-MAD, and its Berry phases (4 atoms): 26 s on 8 vCPUs (AMD EPYC).", "r²SCAN+rVV10 relaxations and elastic bands of a clean wall in the DFT code, with starts or steps proposed by the learned potential PET-MAD (108 atoms): 710 s on 8 vCPUs (AMD EPYC).", "r²SCAN+rVV10 single points, with a search for lower electronic states (108 atoms): 142 s on 8 vCPUs (AMD EPYC).", "r²SCAN+rVV10 relaxations of the alloy's two single domains, in the DFT code, with starts or steps proposed by the learned potential PET-MAD (216 atoms): 267 s on 16 vCPUs (AMD EPYC 9755).", "r²SCAN+rVV10 relaxations of the alloy with the wall at one place, in the DFT code, with starts or steps proposed by the learned potential PET-MAD, 5 runs (216 atoms): 128 to 256 s each on 16 vCPUs (AMD EPYC, Intel Xeon).", "r²SCAN+rVV10 elastic bands of one step of the wall, in the DFT code, with starts or steps proposed by the learned potential PET-MAD, 3 runs (216 atoms): 729 to 1,655 s each on 16 vCPUs (Intel Xeon).", "r²SCAN+rVV10 single points, with a search for lower electronic states (216 atoms): 766 s on 16 vCPUs (AMD EPYC).", "r²SCAN relaxation of the unit cell, with starts or steps proposed by the learned potential PET-MAD, and its Berry phases (4 atoms): 22 s on 8 vCPUs (AMD EPYC).", "r²SCAN single points, with a search for lower electronic states (216 atoms): 1,062 s on 16 vCPUs (Intel Xeon).", "PBEsol relaxation of the unit cell, with starts or steps proposed by the learned potential PET-MAD, and its Berry phases (4 atoms): 20 s on 8 vCPUs (AMD EPYC).", "PBEsol single points, with a search for lower electronic states (216 atoms): 598 s on 16 vCPUs (Intel Xeon).", "LDA relaxation of the unit cell, with starts or steps proposed by the learned potential PET-MAD, and its Berry phases (4 atoms): 17 s on 8 vCPUs (AMD EPYC).", "LDA single points, with a search for lower electronic states (216 atoms): 188 s on 16 vCPUs (AMD EPYC).", "HSE06 relaxation of the unit cell, with starts or steps proposed by the learned potential PET-MAD (4 atoms): 19 s on 8 vCPUs (AMD EPYC).", "HSE06 single points, with a search for lower electronic states (216 atoms): 7,452 s on 16 vCPUs (Intel Xeon)."]}